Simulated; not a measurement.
{"formula": "SrCrSeO6", "space_group": "C2", "property": "altermagnetism and spin splitting", "method": {"name": "r²SCAN", "program": "dft", "known_error": "Its classing of a given order agreed with a second analysis for all 137 antiferromagnets in our tests, so it is as sure as the calculated order and structure."}, "notes": ["These values belong to the calculated collinear order, which may well not be the real one, and another order would have others.", "In the calculated order, spins are opposed in half of the Cr–Cr pairs at 4.91 Å and in all at 5.02 Å. The real crystal's pattern can be another.", "The remaining notes are on the crystal's structure and ground state.", "r²SCAN can choose the wrong magnetic order, or give one to a crystal that really has none."], "caution": "The crystal's structure or ground state is in some doubt; see the notes after the results.", "structure": {"cell": {"a": 5.018, "b": 8.44, "c": 5.384, "beta": 91.48}, "sites": [["Sr", "2a", 0, 0, 0], ["Cr", "2b", 0, 0.6734, 0.5], ["Se", "2b", 0, 0.33, 0.5], ["O", "4c", 0.1173, 0.4889, 0.6909], ["O", "4c", 0.1805, 0.1914, 0.6916], ["O", "4c", 0.2051, 0.8041, 0.6961]], "relaxed_in": "r²SCAN", "starting_structure": "a calculated one from the Alexandria database"}, "values": {"is_altermagnet": false, "largest_spin_moment_within_a_sphere_μB": 1.6}, "ground_state": {"method": "r²SCAN", "program": "dft", "energy_above_hull_meV_per_atom": 125, "magnetic_order": "antiferromagnetic"}, "notes_on_the_results": {"notes": ["It isn't an altermagnet, since a translation takes one spin's atoms to the other's, which makes the two spins' bands the same at every k-point. None of the orders that were searched is one.", "The remaining notes are on the crystal's structure and ground state.", "Without a U, the gap in r²SCAN of a compound with moments on an open d shell can be several times too narrow."]}}